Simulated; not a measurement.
{"formula": "Pd4Ag3Ga", "space_group": "I4/mmm", "property": "relaxed structure and formation energy", "method": {"name": "r²SCAN", "program": "dft", "known_error": "On alloys and other crystals with few anions or none in our tests, it missed measured formation enthalpies by 0.05 eV per atom and volumes by 1.5% on average. Its competing phases and elements may have used any of our builds. Put on one zero, their energies agreed within 0.13 meV per atom in nine of ten, but about one magnetic run in fifty ended in another state."}, "notes": ["A learned potential took the relaxation's first steps, and DFT finished it. No distortion of lower symmetry was looked for, except any that an order of spins or orbitals brings, so the crystal may be unstable against one.", "The hull is built from a list of measured and predicted phases of these elements, in the same method. Most of those were relaxed by a learned potential and then loosely by DFT, which in a few left the potential's cell as it was.", "In our tests the cohesive energies of 22 transition metals missed by 0.4 eV per atom on average, and a compound carries its elements' errors in proportion.", "The states at the Fermi level are averaged over about 0.1 eV.", "A label such as Ag1 counts that element's sites, in the structure's order.", "The formation energy is relative to fcc Pd (ferromagnetic in r²SCAN, unlike the real metal; the moments lower that metal by about 10 meV per Pd atom), fcc Ag and α-Ga.", "Our list of phases has no other structure of this formula, so none was compared."], "values": {"formation_energy_eV_per_atom": -0.262, "energy_above_hull_meV_per_atom": 31, "cohesive_energy_eV_per_atom": 3.74, "band_gap_eV": 0.0, "states_at_fermi_level_per_eV_per_atom": 0.22, "unenhanced_sommerfeld_coefficient_mJ_per_K2_per_mol_of_atoms": 0.53, "density_g_per_cm3": 10.89, "volume_Å3_per_atom": 15.62, "magnetic_order": "none", "dimensions_of_bonding": 3, "is_polar": false, "nearest_neighbours_Å": {"Pd–Ag": 2.67, "Pd–Ga": 2.67}, "neighbours": {"Pd": "6 Ag (2 at 2.67, 2 at 2.81 and 2 at 2.82 Å), 2 Ga at 2.67 Å and 4 Pd at 2.99 Å", "Ag1": "8 Pd at 2.67 Å and 4 Ga at 2.99 Å [distorted cuboctahedron]", "Ag2": "8 Pd (4 at 2.81 and 4 at 2.82 Å) and 4 Ag at 2.99 Å [cuboctahedron]", "Ga": "8 Pd at 2.67 Å and 4 Ag at 2.99 Å [distorted cuboctahedron]"}, "lowest_mixture_of_other_formulas": [{"formula": "Pd13Ga5", "space_group": "C2/m", "share_of_atoms": 0.45, "formation_energy_eV_per_atom": -0.558, "structure_is_from": "the Materials Project"}, {"formula": "PdAg3", "space_group": "P4/mmm", "share_of_atoms": 0.357, "formation_energy_eV_per_atom": -0.075, "structure_is_by_analogy": true}, {"formula": "Pd4Ag5", "space_group": "C2/m", "share_of_atoms": 0.193, "formation_energy_eV_per_atom": -0.076, "structure_is_from": "Alexandria"}], "energy_above_that_mixture_meV_per_atom": 31}, "structure": {"cell": {"a": 4.231, "c": 13.956}, "sites": [["Pd", "8g", 0, 0.5, 0.1172], ["Ag", "2a", 0, 0, 0], ["Ag", "4e", 0, 0, 0.2495], ["Ga", "2b", 0, 0, 0.5]], "relaxed_in": "r²SCAN", "before_relaxation": {"source": "a calculated one from the Alexandria database", "space_group": "I4/mmm", "cell": {"a": 4.213, "c": 14.51}, "sites": [["Pd", "8g", 0, 0.5, 0.1177], ["Ag", "2a", 0, 0, 0], ["Ag", "4e", 0, 0, 0.2497], ["Ga", "2b", 0, 0, 0.5]]}}, "notes_on_the_results": {"notes": ["No lower state came from starting with parallel spins.", "Its electrons could fill whole bands, but these overlap the next by at least 1.10 eV."]}, "run_times": {"relaxation_and_ground_state": ["The learned potential PET-MAD, first guess at the structure, which DFT may not use (8 atoms): 15 s on 4 vCPUs (AMD EPYC).", "r²SCAN single point, 5 runs (8 atoms): from 6 s (243 k-points, light settings) to 13 s (800 k-points) on 4 vCPUs (AMD EPYC), summing to 47 s.", "r²SCAN relaxation (8 atoms, 400 k-points, 6 steps): 30 s on 4 vCPUs (AMD EPYC).", "r²SCAN single point with band energies (8 atoms, 400 k-points, bands at 172 k-points): 20 s on 4 vCPUs (AMD EPYC).", "Together these used 7.5 vCPU-minutes."]}}